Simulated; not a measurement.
{"formula": "Cu2BeSiS4", "space_group": "I-42m", "property": "point defect", "of": {"defect": "P on Si's site"}, "method": {"name": "r²SCAN supercell at one k-point, searched from several starting structures in PBEsol, corrected for its size, and set against HSE06's band edges", "program": "VASP 6.6.1, with our DFT code for the band edges and the permittivity, and pydefect 0.10.1 for the correction"}, "notes": ["Charges from +1 to −3 were calculated, in a supercell of 48 atoms whose images lie 9.5 Å apart. There, at one mean-value k-point, away from Γ, VASP relaxed 14 defect structures with PBEsol, and then, with r²SCAN, the best at each charge that the defect held. A relaxation stops, often at its first step in the second functional, once it is predicted to gain under 4 meV more in the first or 8 meV in the second, and that gain is counted. One that runs out of steps may have up to 50 meV left. The size correction (after Kumagai and Oba) uses a static permittivity of 8.3 to 8.8 by axis.", "The remaining notes are on the crystal's structure and ground state.", "r²SCAN puts Cu's and Ag's filled d levels too high, so such a compound's gap is typically 0.6 to 1.1 eV too narrow, and can close."], "caution": "Some of these results are doubtful; see the notes after them.", "structure": {"cell": {"a": 5.005, "c": 10.596}, "sites": [["Cu", "4d", 0, 0.5, 0.25], ["Be", "2a", 0, 0, 0], ["Si", "2b", 0, 0, 0.5], ["S", "8i", 0.2493, 0.2493, 0.1158]], "relaxed_in": "r²SCAN", "starting_structure": "a calculated one, made by putting other elements into a structure from the Materials Project or the Crystallography Open Database and relaxing it with the learned potential PET-OMat"}, "values": {"host_band_gap_eV": 2.71, "stable_charges": [1, 0, -1, -2], "transition_levels": [{"charges": "+1/0", "above_valence_band_eV": 1.2, "below_conduction_band_eV": 1.51}, {"charges": "0/-1", "above_valence_band_eV": 1.44, "below_conduction_band_eV": 1.27}, {"charges": "-1/-2", "above_valence_band_eV": 2.58, "below_conduction_band_eV": 0.13}], "formation_energy_with_fermi_level_at_valence_band_top_eV": {"+1": 1.6, "0": 2.79, "-1": 4.23, "-2": 6.82, "-3": 9.53}, "formation_energy_with_fermi_level_in_mid_gap_eV": 2.79, "growth_for_these_energies": {"favours_the_defect": "most", "chemical_potentials_from_elements_at_0_K_eV": {"P": -0.35, "Si": -0.28}, "in_equilibrium_with": ["the phases into which the crystal would decompose, in its place", "solid Cu₄Si from our own calculations", "solid SiS₂ from the Materials Project", "solid Cu₅Si₂S₇ (structure by analogy)", "solid CuSi₂P₃ from Alexandria"]}, "unpaired_electrons": {"+1": 0, "0": 1, "-1": 0, "-2": 1}, "capture_of_a_carrier": {"charge_before": -1, "captures": "hole", "zero_phonon_line_eV": 1.44, "relaxation_energy_eV": 0.53, "mean_phonon_energy_meV": 37, "huang_rhys_factor": null, "classical_barrier_to_nonradiative_capture_eV": 0.39, "emission_peak_if_radiative_eV": 0.91, "emission_width_at_300_K_eV": 0.42}}, "ground_state": {"method": "r²SCAN", "program": "our DFT code", "energy_above_hull_meV_per_atom": 35, "magnetic_order": "none"}, "notes_on_the_results": {"notes": ["Aligned by the mean electrostatic potential, HSE06's valence-band top lies 0.72 eV below r²SCAN's, and its conduction-band bottom 0.12 eV above r²SCAN's, whose gap is 1.88 eV with the supercell's settings. Unless it is said below, a deep level stays put while those edges move, so its depth changes by that edge's shift.", "At a charge of +1, it has 4 S at 2.11 Å, where Si had 4 S at 2.16 Å. At a charge of 0, with one unpaired electron and 66% of the atoms' spin on one P and two S, it has 4 S at 2.18 to 2.28 Å, where Si had 4 S at 2.16 Å. At a charge of −1, it has 4 S at 2.26 to 2.43 Å, where Si had 4 S at 2.16 Å, and lies 0.3 Å off the site. At a charge of −2, with one unpaired electron and 46% of the atoms' spin on one P, it has 3 S at 2.22 to 2.43 Å, where Si had 4 S at 2.16 Å (of which 1 S is now 2.88 Å away), and lies 0.7 Å off the site.", "At a charge of −3 it or the atoms near it can rearrange, but the best such structure that was found misses being stable by 0.00 eV where it comes nearest: it has 1 Be at 2.12 Å and 3 S at 2.25 to 2.49 Å, where Si had 4 S at 2.16 Å (of which 1 S is now 3.15 Å away), and lies 0.7 Å off the site, and one Be atom has moved 0.9 Å towards the defect's site.", "These energies put the crystal 20 meV per atom above its competing phases of other formulas, which is within the functional's error, so it is taken as level with them, which narrows the chemical potentials' range or fixes them.", "At a charge of −1 the defect can capture a hole from the valence-band top, which frees 1.44 eV. The atoms then move, by 5.9 amu^½ Å in mass-weighted distance, and give 0.53 eV to phonons, so the emission peaks at 0.91 eV. Of that relaxation, 0.07 eV is the correction for the cell's size, mostly for the ions' polarisation beyond it. The motion and its forces are only those within the cell. By the forces that set off that motion, the phonons' mean energy is 37 meV, and so the Huang–Rhys factor is 14. That makes the band 0.33 eV wide at half its height in the cold, and 0.42 eV at 300 K. The two states' parabolas cross 0.39 eV up, which is the classical barrier to capture without light. Any error in HSE06's gap passes into these energies. Stiff modes rule the phonons' mean energy, and far softer ones the atoms' motion, so that Huang–Rhys factor can't be trusted. In our tests in GaN, this method's emission peaks were 0.15 to 0.9 eV too low.", "That near the conduction-band bottom, and at so high a charge, (−1/−2) may not lie in the gap at all, given the error of the correction for the cell's size.", "The size correction reaches 2.0 eV, so the energy at a charge of −3 is less sure. Only the nearest neighbours are listed, so longer bonds may be left out. HSE06 often makes so wide a gap too narrow, by a few tenths of an eV or, in the widest, by over 2 eV, so levels may lie further from one edge or both than is given, and one just inside the true gap may be missed. The edges' error also passes into the formation energies of charged states, and of those with a shallow or localised carrier.", "The remaining notes are on the crystal's structure and ground state.", "The crystal lies 35 meV per atom above another structure of this formula, one from our own calculations in space group I-4."], "on_the_method": {"known_error": "Twenty donors' levels were 0.15 eV from measured ones on average, but the seven deeper than 0.1 eV were 0.4 off and the worst 1.4; formation energies were 0.5 eV off for Schottky and Frenkel pairs, nearly all in halides, and a like calculation of neutral oxygen vacancies was 0.8 eV off."}}, "run_times": {"this_property": ["Our DFT code, r²SCAN single point (8 atoms, 75 k-points): 7 s on 4 vCPUs (AMD EPYC).", "Our DFT code, HSE06 single point with band energies (8 atoms, 75 k-points, bands at 4 k-points): 46 s on 16 vCPUs (AMD EPYC).", "Our DFT code, r²SCAN single point with band energies (8 atoms, 147 k-points, bands at 4 k-points): 11 s on 4 vCPUs (AMD EPYC).", "Our DFT code, r²SCAN DFPT Γ-point phonons, permittivity and Born charges with their ground state (8 atoms, 128 k-points, further k-points of its own for the field's response): 20 s on 16 vCPUs (AMD EPYC).", "pydefect, finite-size charge corrections, 16 runs: 2 to 3 s each on 4 vCPUs (AMD EPYC), summing to 44 s.", "Its runs, timed or not, include those on the perfect crystal, and any on an element, but not those behind its hull of competing phases."]}}